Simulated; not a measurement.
{"formula": "TlTiO(PO4)", "space_group": "Pna2_1", "property": "relaxed structure and ground state", "method": {"name": "revPBE", "program": "dft", "in_general": "The crystal is relaxed with density functional theory in a plane-wave PAW code, using revPBE, a GGA functional, with spin. DFT starts from a learned potential's guess (PET-MAD or PET-OMat) where that lies near the starting structure, and from the starting structure too where the guess goes far. A few collinear magnetic orders are tried wherever a moment survives, and the relaxation keeps the starting symmetry unless such an order lowers it. All this is at 0 K, for perfectly ordered crystals, without zero-point energy, spin–orbit coupling, a Hubbard U or long-range dispersion forces.", "caveats": ["Spin–orbit coupling, which is left out, may narrow this gap. In our tests on 202 insulators with thallium, pooled over methods from PBE and r²SCAN to hybrids and G₀W₀, it took 0.15 eV off the gap in the median, and up to 1.0."]}, "structure": {"cell": {"a": 13.261, "b": 6.645, "c": 10.785}, "sites": [["Tl", "4a", 0.1017, 0.1977, 0], ["Tl", "4a", 0.1166, 0.7881, 0.2467], ["Ti", "4a", 0.131, 0.4979, 0.5735], ["Ti", "4a", 0.2455, 0.7672, 0.8229], ["P", "4a", 0.0004, 0.3393, 0.3142], ["P", "4a", 0.1814, 0.0044, 0.5631], ["O", "4a", 0.0154, 0.5376, 0.6908], ["O", "4a", 0.0147, 0.4856, 0.4244], ["O", "4a", 0.0951, 0.7965, 0.8361], ["O", "4a", 0.0972, 0.2088, 0.2947], ["O", "4a", 0.1163, 0.1943, 0.5907], ["O", "4a", 0.1165, 0.8155, 0.5331], ["O", "4a", 0.2224, 0.4578, 0.4335], ["O", "4a", 0.2225, 0.5491, 0.6864], ["O", "4a", 0.2492, 0.4605, 0.1774], ["O", "4a", 0.2484, 0.5468, 0.9484]], "relaxed_in": "revPBE", "starting_structure": "a measured one from the Crystallography Open Database", "before_relaxation": {"space_group": "Pna2_1", "cell": {"a": 12.906, "b": 6.468, "c": 10.519}, "sites": [["Tl", "4a", 0.1027, 0.1958, 0], ["Tl", "4a", 0.1139, 0.79, 0.2428], ["Ti", "4a", 0.1283, 0.5003, 0.576], ["Ti", "4a", 0.2471, 0.7686, 0.825], ["P", "4a", 0.0012, 0.3343, 0.317], ["P", "4a", 0.1815, 0.0026, 0.5642], ["O", "4a", 0.0116, 0.539, 0.693], ["O", "4a", 0.0145, 0.482, 0.427], ["O", "4a", 0.0941, 0.805, 0.833], ["O", "4a", 0.0999, 0.204, 0.3], ["O", "4a", 0.1143, 0.19, 0.594], ["O", "4a", 0.115, 0.813, 0.534], ["O", "4a", 0.223, 0.465, 0.435], ["O", "4a", 0.2234, 0.545, 0.689], ["O", "4a", 0.2463, 0.459, 0.178], ["O", "4a", 0.2458, 0.545, 0.949]]}}, "values": {"volume_Å3_per_atom": 14.85, "density_g_per_cm3": 5.08, "formation_energy_eV_per_atom": -2.216, "band_gap_eV": 2.81, "least_direct_gap_eV": 2.87, "magnetic_order": "none"}, "measured": ["Measured at 293 K: a = 12.906 Å, b = 6.468 Å and c = 10.519 Å (European Journal of Solid State and Inorganic Chemistry 33, 607, 1996; COD 4030820). The relaxed volume is 8.2% larger. In the measured cell, the relaxed fractional coordinates put every atom within 0.08 Å of its measured place."], "notes_on_the_results": {"notes": ["Relaxed TlTiO(PO₄): space group Pna2_1, 64 atoms in the primitive cell, 14.85 Å³ per atom, 5.08 g/cm³", "Neighbours: Tl1 has 9 O at 2.73 to 3.25 Å [1 more O at 3.84 Å]. Tl2 has 8 O at 2.83 to 3.30 Å [1 more O at 3.52 Å]. Ti1 and Ti2 have 6 O at 1.75 to 2.23 Å [TiO₆ octahedron, uneven bonds, angles 80 to 101°]. P1 and P2 have 4 O at 1.55 to 1.58 Å. O1, O4, O6 and O10 have 1 P at 1.56 to 1.58 Å, 1 Ti at 1.99 to 2.16 Å (P–O–Ti 133 to 135°) and 2 Tl at 2.85 to 3.30 Å. O2 and O9 have 1 P at 1.55 to 1.57 Å, 1 Ti at 2.03 to 2.23 Å (P–O–Ti 131 to 135°) and 2 Tl (1 at 2.73 to 2.90 and 1 at 3.09 to 3.25 Å). O3 has 1 P at 1.57 Å, 1 Ti at 2.01 Å (P–O–Ti 137°) and 1 Tl at 3.20 Å. O5 has 1 P at 1.56 Å and 1 Ti at 2.04 Å (P–O–Ti 137°). O7 has 2 Ti at 1.79 and 1.95 Å (139° apart) and 2 Tl at 2.91 and 3.29 Å. O8 has 2 Ti at 1.75 and 2.09 Å (137° apart) and 2 Tl at 2.83 and 3.23 Å. The shortest Tl–P distance is 3.43 Å, Ti–Ti 3.51 Å, Tl–Ti 3.76 Å and Tl–Tl 3.81 Å.", "Formation energy: −2.216 eV per atom, from hcp Tl (space group P6_3/mmc), hcp Ti (space group P6_3/mmc), black P (space group Cmce; measured enthalpies usually start from red P or else from white P, which lies higher) and O₂ molecules.", "Magnetism: no moments survive from a start with parallel spins.", "Band gap (revPBE): 2.81 eV, indirect, from the zone-boundary point k = (0, 0, 0.5) to Γ. At their nearest, the two edges' k-points lie 0.29 Å⁻¹ apart. The least direct gap is 2.87 eV, at Γ. Spin–orbit coupling, which is left out, may narrow this gap. In our tests on 202 insulators with thallium, pooled over methods from PBE and r²SCAN to hybrids and G₀W₀, it took 0.15 eV off the gap in the median, and up to 1.0. Here k is in the reciprocal axes of the conventional cell."]}, "run_times": {"this_calculation": ["The learned potential PET-MAD, first guess at the structure, which DFT may not use (64 atoms): 16 s on 4 vCPUs (AMD EPYC).", "revPBE single point (64 atoms, 12 k-points, spin-polarised): 25 s on 16 vCPUs (Intel Xeon).", "revPBE relaxation, 2 runs (64 atoms): 30 s (12 k-points, 9 steps) and 40 s (54 k-points, 2 steps) on 16 vCPUs.", "revPBE single point with band energies, 2 runs (64 atoms, 12 k-points): 43 s (bands at 30 k-points) and 53 s (bands at 40 k-points) on 16 vCPUs (Intel Xeon).", "Together these used 52 vCPU-minutes."]}}